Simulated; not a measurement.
{"formula": "ZnIn2Te4", "space_group": "I-4", "property": "band gap", "method": {"name": "HSE06, without phonons or spin–orbit coupling, but for the values that name the coupling", "program": "dft", "known_error": "In our tests on 150 semiconductors to which it gave 1 to 4 eV, HSE06 missed the measured gap by 0.3 eV on average, and was up to about 1 eV too narrow in ionic ones."}, "notes": ["The change that spin–orbit coupling makes to the gap is from HSE06 made self-consistent with it.", "In our tests on 16 gaps under 4 eV, HSE06 with the coupling was 0.2 eV narrower than measured on average, and it can be 1 eV narrower in an ionic crystal."], "values": {"band_gap_eV": 1.73, "gap_type": "direct", "valence_top_at": "Γ", "conduction_bottom_at": "Γ", "least_direct_gap_eV": 1.73, "band_gap_with_spin_orbit_eV": 1.42, "least_direct_gap_with_spin_orbit_eV": 1.42}, "measured": ["The measured band gap is about 1.4 eV, a direct gap, at an unstated temperature, by optical absorption, taken here to be of the form with space group I-4 (Ozaki and Adachi, Physical Review B, 2001).", "A measured gap includes the effects of vibrations and of spin–orbit coupling, which usually narrow it, and an optical one is lower again by the exciton's binding. Where the gap is indirect, a value that isn't said to be direct or indirect may be the lowest direct gap.", "Measured: band gap 1.4 eV (indirect, photoconductivity).", "Measured: smallest direct gap 1.87 eV (reflectivity)."], "structure": {"cell": {"a": 6.155, "c": 12.347}, "sites": [["Zn", "2a", 0, 0, 0], ["In", "2b", 0, 0, 0.5], ["In", "2c", 0, 0.5, 0.25], ["Te", "8g", 0.2133, 0.2648, 0.8677]], "relaxed_in": "r²SCAN+rVV10", "starting_structure": "a calculated one from the Materials Project"}, "ground_state": {"method": "r²SCAN+rVV10", "program": "dft", "energy_above_hull_meV_per_atom": 0, "band_gap_eV": 1.37, "band_gap_with_spin_orbit_eV": 1.1, "magnetic_order": "none"}, "run_times": {"this_property": ["HSE06 single point with band energies (7 atoms, 75 k-points, bands at 3 k-points): 1.8 min on 16 vCPUs (AMD EPYC).", "HSE06 single point (7 atoms, 16 k-points): 9 s on 16 vCPUs (AMD EPYC).", "HSE06+SOC single point (7 atoms, 16 k-points): 44 s on 16 vCPUs (AMD EPYC).", "Together these used 43 vCPU-minutes."]}}